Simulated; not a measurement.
{"formula": "KAg(NO3)2", "space_group": "C2/c", "property": "band gap", "method": {"name": "HSE06, without phonons or spin–orbit coupling, but for the values that name the coupling", "program": "dft", "known_error": "In our tests on 80 compounds of Cu or Ag, HSE06 missed the measured gap by 0.35 eV on average, and was usually too narrow."}, "notes": ["Coordinates of k are in the reciprocal axes of the conventional cell."], "values": {"band_gap_eV": 3.94, "gap_type": "indirect", "valence_top_at": "Γ", "conduction_bottom_at": "zone-boundary point k = (0, 1, 0)", "least_direct_gap_eV": 4.01, "least_direct_gap_at": "zone-boundary point k = (0, 1, 0)", "band_gap_with_spin_orbit_eV": 3.9}, "structure": {"cell": {"a": 9.234, "b": 10.049, "c": 6.562, "beta": 107.23}, "sites": [["K", "4e", 0, 0.1105, 0.25], ["Ag", "4e", 0, 0.6387, 0.25], ["N", "8f", 0.2324, 0.3953, 0.1952], ["O", "8f", 0.136, 0.3089, 0.1068], ["O", "8f", 0.1428, 0.1396, 0.6789], ["O", "8f", 0.2051, 0.4836, 0.6549]], "relaxed_in": "r²SCAN", "starting_structure": "a calculated one from the Alexandria database"}, "ground_state": {"method": "r²SCAN", "program": "dft", "energy_above_hull_meV_per_atom": 23, "band_gap_eV": 2.54, "magnetic_order": "none"}, "notes_on_the_results": {"notes": ["The gap with spin–orbit coupling is HSE06's, less the 0.04 eV that the coupling takes from the gap in r²SCAN on this structure.", "The remaining notes are on the crystal's structure and ground state.", "The crystal lies 23 meV per atom above another structure of this formula, a measured one (COD 1509419) in space group P2_1/c."]}, "run_times": {"this_property": ["HSE06 single point with band energies (20 atoms, 45 k-points, bands at 5 k-points): 52 s on 16 vCPUs (Intel Xeon).", "r²SCAN+SOC single point with band energies (20 atoms, 40 k-points, with a search for the band edges over many further k-points): 22 s on 16 vCPUs (Intel Xeon).", "Together these used 20 vCPU-minutes.", "Of these, the runs added for a study of the band edges with spin–orbit coupling (methods run: r²SCAN+SOC) used 5.9 vCPU-minutes.", "A calculation may also rest on runs that weren't added for it."]}}